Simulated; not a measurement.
{"formula": "CaRuRhAs2", "space_group": "I-4m2", "property": "Bader charges", "method": {"name": "r²SCAN, with Bader's analysis of the density", "program": "our DFT code", "known_error": "In our tests on over 100 crystals, our DFT code's and VASP's mean charges of an element differed by 0.01 e in the median, and by about 0.3 e at most, in perchlorates, where our DFT code's match a calculation with all the electrons."}, "notes": ["A Bader charge is not an oxidation state: in a salt it's usually smaller, and in an alloy it also counts how the atoms share the space.", "Our own script averages the atoms' charges, and gives any maximum of the density on a bond between two like atoms of a non-metal or metalloid to those atoms.", "Electrons between the atoms, as in an electride, count as an atom's unless the density has a maximum there."], "structure": {"cell": {"a": 4.08, "c": 11.127}, "sites": [["Ca", "2a", 0, 0, 0], ["Ru", "2c", 0, 0.5, 0.25], ["Rh", "2d", 0, 0.5, 0.75], ["As", "4e", 0, 0, 0.3678]], "relaxed_in": "r²SCAN", "starting_structure": "a calculated one from the Alexandria database"}, "values": {"mean_charges_e": {"Ca": 1.46, "Ru": -0.22, "Rh": -0.41, "As": -0.41}, "mean_basin_volumes_Å3": {"Ca": 14.1, "Ru": 18.3, "Rh": 18.4, "As": 20.9}}, "ground_state": {"method": "r²SCAN", "program": "our DFT code", "energy_above_hull_meV_per_atom": 4, "magnetic_order": "none"}, "run_times": {"this_property": ["Our DFT code, r²SCAN single point with Bader charges (5 atoms, 864 k-points): 25 s on 4 vCPUs (AMD EPYC)."]}}